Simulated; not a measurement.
{"formula": "CsLaCdTe3", "space_group": "Cmcm", "property": "lattice thermal conductivity", "of": {"temperature_K": 600}, "method": {"name": "the phonons' Boltzmann equation with three-phonon, four-phonon and isotope scattering, and wave-like tunnelling between branches, on forces from r²SCAN+rVV10", "program": "The DFT code, phono3py 4.13 and FourPhonon 1.3, with our own scripts for the force constants", "known_error": "In our tests near 300 K, some in PBEsol, crystals that were too anharmonic for this method or had imaginary modes came out at 0.3 to 4 times the measured value."}, "notes": ["An element's sites are numbered in the order in which the structure lists them.", "Wavevectors q are in the reciprocal axes of the conventional cell. After ≡ comes the shortest equivalent one.", "The values leave out spin–orbit coupling.", "The remaining notes are on the crystal's structure and ground state.", "The gap in r²SCAN+rVV10 is typically 20 to 30% too narrow, by our tests.", "With spin–orbit coupling a gap in r²SCAN+rVV10 is usually too narrow, so it needn't be nearer the real one than the gap without."], "caution": "Some of these results are doubtful; see the notes after them.", "structure": {"cell": {"a": 4.661, "b": 16.607, "c": 12.196}, "sites": [["Cs", "4c", 0, 0.2535, 0.25], ["La", "4a", 0, 0, 0], ["Cd", "4c", 0, 0.5397, 0.25], ["Te", "4c", 0, 0.9351, 0.25], ["Te", "8f", 0, 0.3706, 0.5549]], "relaxed_in": "r²SCAN+rVV10", "starting_structure": "a measured one from the Crystallography Open Database"}, "values": {"conductivity_W_per_m_K": null}, "ground_state": {"method": "r²SCAN+rVV10", "program": "dft", "energy_above_hull_meV_per_atom": 0, "magnetic_order": "none"}, "notes_on_the_results": {"notes": ["The conductivity isn't settled, since in displacements as large as thermal motion's at 600 K the cubic forces are 31.7% of the harmonic ones, and we trust force constants of the lattice at rest only up to 30%. Its phonons' widths are on average 5.9% of their frequencies. The fitted force constants give no imaginary phonon.", "The solution itself came to 0.45 W/(m K), as a mean over directions. That and the figures below may be far off, and count as no values. In our tests, crystals that were too anharmonic mostly came out at 0.4 to 0.9 times their measured conductivities, but CuI at 4 times. The force constants were fitted to the forces in 118 randomly displaced supercells, with Born charges found by perturbation theory with r²SCAN.", "By direction, the solution came to 0.67 W/(m K) along a, 0.22 along b and 0.46 along c.", "The heat capacity is 1.05 MJ/(m³ K). In displacements as large as classical thermal motion's, the cubic forces are 32% of the harmonic ones. The strongest bonds set that figure, which says little of a loosely held atom. Over all the modes, most of which carry little heat, the phonons' widths are on average 5.9% of their frequencies. Four-phonon collisions make 22% of the scattering of those that carry the heat.", "Half of the heat is carried by phonons below 29 cm⁻¹, and nine tenths below 83, in a spectrum that reaches 167. Half is carried by free paths of over 6.0 nm, in modes that hold 2.5% of the heat capacity. Half is carried by phonons that are faster than 1.2 km/s, and half by those that live longer than 5.0 ps. These medians follow whichever modes still carry the heat, so more scattering can raise them. Those figures are of the mean over directions. In the worst one, half of the heat is carried by modes that hold 0.56% of the heat capacity, and the carriers' velocities have a median component that way of 0.76 km/s, and their lifetimes a median of 6.5 ps. In the best, those are 1.4%, 1.1 km/s and 5.1 ps.", "By frequency, in steps of 20 cm⁻¹ from zero, the shares of the heat are 29, 39, 12, 7, 4, 1 and 4%, with 3% above 140. By branch, counted from the lowest at each wavevector, the first 6 carry 17, 18, 18, 9, 7 and 2%, and the other 30 together 28%.", "These are the 8 modes with the largest shares of the heat on this mesh of 750 wavevectors, each with its number of equivalent wavevectors, its frequency, speed and lifetime, and their joint share: branch 3 at q = (1/15, 0, 0), ×2, 14 cm⁻¹, 2.8 km/s, 48 ps, 4.7%; branch 2 at q = (1/15, 0, 1/5), ×4, 13 cm⁻¹, 1.7 km/s, 30 ps, 1.9%; branch 3 at q = (0, 1/5, 0), ×2, 8 cm⁻¹, 2.0 km/s, 34 ps, 1.4%; branch 4 at q = (2/15, 1/5, 1/5), ×8, 32 cm⁻¹, 2.4 km/s, 7.0 ps, 1.2%; branch 3 at q = (1/15, 1/5, 0), ×4, 17 cm⁻¹, 2.7 km/s, 8.5 ps, 1.2%; branch 2 at q = (1/15, 1/5, 1/5), ×8, 15 cm⁻¹, 1.6 km/s, 12 ps, 1.2%; branch 2 at q = (1/15, 0, 0), ×2, 8 cm⁻¹, 1.7 km/s, 33 ps, 1.2%; branch 2 at q = (0, 0, 1/5), ×2, 9 cm⁻¹, 1.7 km/s, 27 ps, 1.1%. The modes nearest Γ also stand for the longer waves that the mesh misses, so their shares, and those of the lowest frequencies, depend on the mesh. The four-phonon rates are sampled at random, so the lifetime and share of a mode that is scattered mostly that way can be far off.", "It would be 25% higher without four-phonon scattering, the same with one isotope of each element, and 1% lower by relaxation times, which treat every collision as resisting the flow. Tunnelling between modes gives 22% of it, or 0.10 W/(m K), which is left out of the shares of the heat above. Our own correction for the longest sound waves, which phono3py's mesh samples poorly, gives 7% of the conductivity. In grains of 100 nm, whose walls scatter every phonon, it is 0.41 W/(m K), or 91% as much. That includes 0.10 W/(m K) of tunnelling, which was calculated again with the walls' scattering added to the modes' widths. Of the heat in those grains, tunnelling aside, half is carried below 31 cm⁻¹ and nine tenths below 91, and the lowest three branches carry 50%. With tunnelling, the conductivity within such a grain is 0.59 W/(m K) along a, 0.20 along b and 0.43 along c. Tunnelling isn't calculated again for the mean values without four-phonon scattering and with one isotope of each element, but is held at 0.10 W/(m K).", "By the fitted force constants, the lowest optical mode at Γ is 24 cm⁻¹, with 45% of its kinetic energy on Te (32% on Te2 and 13% on Te1), 27% on Cs and 27% on La; and the lowest mode of the waves that double the cell, at the zone-boundary point q = (1, 0, 0) ≡ (0, 1, 0), is 13 cm⁻¹, moving the atoms mostly along c, with 51% of its kinetic energy on Te (35% on Te2 and 16% on Te1), 20% on La, 16% on Cs and 13% on Cd. Under 40 cm⁻¹ the fit can be off by tens of cm⁻¹, and can hide a weak instability. A mode can be low because its atoms are heavy, so these shares needn't show which atom is held most loosely.", "At 600 K its phonons are strongly damped. Heat then also shifts their frequencies, which is left out, and can change the value by a third or more.", "A separate calculation of its harmonic spectrum, by frozen waves, found no imaginary mode at its own wavevectors."]}, "run_times": {"this_property": ["Drawing of randomly displaced supercells: 2 s on 4 vCPUs (AMD EPYC).", "r²SCAN+rVV10 single point, 122 runs: from 13 s (36 atoms, 8 k-points) to 49 s (60 atoms, 2×2×2 k-mesh) on 16 vCPUs (AMD EPYC), summing to 45 min.", "r²SCAN DFPT permittivity and Born charges with their ground state (12 atoms, 48 k-points, further k-points of its own for the field's response): 75 s on 16 vCPUs (AMD EPYC).", "phono3py and FourPhonon, phonon Boltzmann transport with three-phonon scattering and randomly sampled four-phonon processes, after a fit of force constants to given forces (12 atoms, 750 three-phonon q-points): 12 min on 16 vCPUs (Intel Xeon).", "Together these used 15 vCPU-hours."]}}